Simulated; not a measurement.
{"material": "amorphous SiO₂/largely crystalline HfO₂ with an oxide layer of 50% Sm and 50% Ti", "family": "dipole layers between amorphous silica and largely crystalline hafnia", "design": {"dopant": "Ti", "codopant": "Sm", "share": 50}, "added_cations_1e14_per_cm2": {"Sm": 3.63, "Ti": 3.63}, "method": "Learned potentials made this structure. NEP89 quenched the two films, and PET-MAD relaxed them, and then, with every mass set to 25 u, melted the middle of the stack at 5000 K, held it at 3200 K for 4.5 ps, cooled it to 1400 K in 9 ps and then to 100 K, and relaxed it. r²SCAN in our DFT code at 500 eV (PAW, Γ point, dipole correction) then relaxed it for up to 12 steps, towards 0.12 eV/Å. Atoms tagged 0 stayed where the potentials put them, and those tagged 2 moved as one body. The undoped stacks' and crystalline oxides' values were calculated beforehand in our DFT code, with the same PAW files. A threshold shift is the vacuum step of a blank, which is the same stack with a layer of HfO₂, less this stack's. The learned potential is poor for open 4f shells, so it melted Y in place of Sm, and only the DFT relaxation tells the two apart. There Sm is trivalent, with its 4f electrons held in the core, so their levels are left out of the gap.", "check_against_measurements": "This method missed its check: for six elements, differences between mean shifts were 0.32 V off, where 0.25 was allowed and predicting no change gives 0.44. That supports a large change's direction, and not its size. The other quantities are unchecked. No measured shift was compared for Sm. Measured with Ti alone, in other stacks: about +0.25 V for 1 nm of its oxide (Maeng et al., Applied Physics Letters 96, 082905, 2010).", "limits": "There is no silicon channel, gate metal or fixed charge, and the layer was put at the interface by hand. The potentials have no explicit long-range electrostatics. PET-MAD's energies favour large dipoles more than r²SCAN's do, so it probably exaggerates differences between layers. The slab's free faces can set its gap. The melt's height is fixed by an assumed volume for each oxide, which the added thickness mostly repeats.", "note": "This is one small glass. Its step scatters from glass to glass by 0.6 to 1.2 V, depending on the layer, so only the mean of many is a prediction. A state's shares are as our DFT code divides it among the atoms, and another division would give other shares.", "caution": "Some of these results are doubtful; see the notes after them.", "zero_of_the_shifts": "The blank only adds HfO₂ to HfO₂, which should shift nothing, yet its vacuum step lies 0.26 ± 0.05 V from that of the stack with no layer, for an unknown cause. So the zero of these shifts is unsure by about that much, and those from the blank were mostly more negative than the measured ones. This layer's mean shift is negative from the blank and positive from the stack with no layer, so the calculation doesn't show which way it moves a threshold.", "threshold_shift_of_all_cells_V": {"mean": -0.202, "standard_error": 0.065, "cells": 126, "mean_from_the_stack_with_no_layer": 0.062}, "r2SCAN": {"vacuum_step_hafnia_less_silica_eV": -1.866, "slab_gap_eV": 3.077, "highest_filled_state_shares": {"Si": 0.03, "O": 0.96, "Hf": 0.0, "Sm": 0.01, "Ti": 0.0}, "lowest_empty_state_shares": {"Si": 0.0, "O": 0.22, "Hf": 0.09, "Sm": 0.0, "Ti": 0.68}, "threshold_shift_V": 0.24, "largest_force_left_eV_per_angstrom": 0.081, "dopants": {"Sm": {"effective_coordination_number": 5.78, "oxygen_bond_angstrom": 2.364, "share_of_its_oxygens_on_Si": 0.67, "share_of_its_oxygens_on_Hf": 0.43}, "Ti": {"effective_coordination_number": 4.06, "oxygen_bond_angstrom": 1.849, "share_of_its_oxygens_on_Si": 0.28, "share_of_its_oxygens_on_Hf": 0.72}}, "Si_O_Si_bridges": 39, "oxygens_on_one_Si": 18, "O_O_bonds": 0}, "structure_from_the_learned_potentials": {"cell_angstrom": [10.5, 10.5, 29.0], "elements": "Si Si O O Si O O Si O Si Si Si O O O O Si Si O O O O Si O O O O O Si O Si O O O O O Si O Si O Si O O O O O O O O O Si O Si Si Si Si O Si O O O O O Si Si O O O O O O Si O O O O O O Hf O O O O O Hf O O Hf O Hf O O Hf O O O Hf Hf O Hf Hf O O Hf O O O O Hf Hf O Hf Hf Hf O O O O Hf O O O O O O O Hf O Hf Hf O O Hf O O O O Hf Hf Hf O Hf O O O O Sm Ti O O O Ti O Ti O O O Sm Sm O O Sm Ti O O O", "tags": "1001111011100101110100101010010110101001110001111110100011100001001110101122122121122222211111211212222112122221212111122211111121222121212111221111111111111111111111", "positions_angstrom": [[6.864, 7.302, 13.109], [10.06, 7.42, 6.197], [2.42, 7.739, 7.335], [3.527, 8.057, 9.685], [8.537, 1.688, 11.906], [0.66, 3.477, 9.31], [6.028, 5.738, 9.972], [6.4, 3.985, 6.743], [5.737, 10.432, 10.596], [4.947, 0.209, 14.733], [9.093, 5.857, 16.43], [7.18, 6.887, 5.89], [9.618, 8.591, 7.249], [5.289, 8.185, 16.86], [2.889, 2.609, 8.259], [0.445, 9.332, 9.424], [1.315, 1.477, 11.875], [7.26, 4.706, 9.485], [6.654, 5.325, 5.801], [10.319, 5.263, 12.036], [2.307, 5.9, 5.54], [6.117, 7.909, 5.16], [5.302, 4.483, 10.788], [0.992, 3.598, 6.733], [3.892, 4.239, 9.982], [8.722, 7.001, 5.331], [0.893, 6.66, 9.699], [6.251, 1.048, 8.307], [8.091, 9.01, 7.613], [5.56, 10.426, 13.247], [3.432, 8.661, 8.185], [1.856, 0.706, 10.56], [8.15, 3.112, 12.574], [0.709, 1.144, 8.181], [6.477, 3.46, 10.265], [4.889, 4.062, 7.313], [9.101, 6.106, 11.399], [2.571, 5.163, 8.014], [4.986, 8.916, 5.785], [1.494, 8.365, 11.544], [1.459, 0.054, 9.099], [1.628, 0.776, 13.329], [0.806, 8.001, 5.293], [0.138, 6.085, 6.958], [6.625, 2.439, 6.162], [8.228, 5.356, 15.186], [8.002, 1.313, 10.414], [7.587, 8.274, 14.162], [10.175, 1.697, 11.913], [8.624, 5.289, 10.073], [3.022, 7.928, 11.237], [2.778, 10.134, 8.178], [0.403, 8.004, 10.371], [1.266, 2.675, 8.068], [3.678, 4.028, 8.379], [6.469, 0.862, 6.682], [3.252, 6.419, 11.81], [5.393, 9.546, 11.885], [8.206, 6.082, 17.795], [7.447, 4.266, 7.942], [7.717, 10.283, 6.626], [4.834, 8.659, 7.391], [3.55, 8.438, 5.098], [6.961, 0.366, 9.614], [1.484, 5.181, 6.788], [7.299, 7.582, 7.376], [1.766, 3.024, 12.021], [7.782, 9.548, 9.104], [9.12, 2.656, 15.062], [5.354, 0.035, 5.757], [3.887, 9.033, 12.028], [2.321, 7.546, 5.72], [8.235, 9.189, 17.928], [8.745, 2.502, 18.066], [3.797, 4.406, 23.851], [6.242, 7.9, 23.898], [5.335, 2.558, 19.484], [6.562, 6.148, 22.086], [7.679, 0.9, 22.366], [1.925, 4.928, 14.004], [3.841, 6.145, 21.89], [10.309, 7.46, 19.689], [2.576, 7.932, 20.311], [9.096, 9.648, 21.889], [7.68, 4.399, 22.372], [9.05, 7.9, 23.847], [3.796, 0.901, 23.841], [2.431, 7.897, 22.368], [6.238, 0.896, 23.891], [9.639, 3.007, 19.804], [6.033, 2.472, 16.866], [8.087, 0.454, 12.85], [4.055, 9.356, 19.848], [5.308, 7.898, 19.481], [9.044, 0.902, 23.843], [9.166, 10.143, 15.29], [1.533, 6.357, 19.587], [10.344, 6.148, 23.475], [5.065, 4.37, 12.362], [2.431, 4.399, 22.372], [5.096, 9.646, 23.47], [6.561, 2.65, 22.084], [1.316, 9.649, 22.088], [6.733, 1.616, 18.574], [5.724, 6.42, 13.811], [6.241, 4.395, 23.902], [3.061, 1.42, 17.117], [9.09, 2.653, 21.89], [5.093, 6.147, 23.478], [2.428, 0.9, 22.37], [3.84, 2.656, 21.892], [8.751, 6.094, 19.704], [7.682, 7.898, 22.372], [1.694, 0.571, 18.341], [1.312, 6.148, 22.081], [10.431, 4.861, 19.578], [7.804, 7.9, 20.215], [1.282, 2.836, 15.458], [3.382, 2.904, 19.522], [9.048, 4.406, 23.848], [3.844, 9.646, 21.886], [1.311, 2.649, 22.081], [0.176, 9.789, 18.661], [9.92, 7.252, 16.224], [0.959, 2.303, 19.145], [0.398, 0.922, 16.708], [9.097, 9.41, 19.784], [6.335, 0.134, 15.561], [10.343, 9.648, 23.477], [3.256, 8.219, 16.513], [0.992, 7.896, 23.898], [0.987, 0.9, 23.899], [5.093, 2.649, 23.477], [7.992, 4.28, 20.248], [0.991, 4.396, 23.898], [2.541, 4.557, 20.23], [3.8, 7.899, 23.84], [10.068, 9.17, 16.686], [10.342, 2.649, 23.475], [3.77, 5.58, 13.644], [2.146, 6.701, 17.747], [2.059, 0.799, 15.258], [6.567, 9.647, 22.078], [9.09, 6.15, 21.889], [9.45, 7.667, 11.069], [3.443, 3.845, 17.661], [0.148, 3.634, 13.498], [6.368, 8.565, 18.187], [7.844, 6.129, 12.478], [3.0, 9.432, 18.207], [2.915, 0.863, 20.079], [4.398, 2.857, 16.327], [5.768, 10.308, 18.742], [10.051, 2.663, 16.466], [3.727, 9.736, 15.15], [4.106, 1.613, 14.806], [10.279, 4.674, 16.663], [1.996, 5.009, 16.223], [1.562, 4.85, 10.588], [1.5, 9.329, 16.035], [3.253, 6.699, 15.269], [6.879, 4.311, 13.944], [7.683, 10.077, 14.358], [6.365, 8.26, 11.903], [4.607, 4.208, 15.087], [8.156, 0.835, 20.082]]}, "structure_after_r2SCAN": {"cell_angstrom": [10.5, 10.5, 29.0], "elements": "Si Si O O Si O O Si O Si Si Si O O O O Si Si O O O O Si O O O O O Si O Si O O O O O Si O Si O Si O O O O O O O O O Si O Si Si Si Si O Si O O O O O Si Si O O O O O O Si O O O O O O Hf O O O O O Hf O O Hf O Hf O O Hf O O O Hf Hf O Hf Hf O O Hf O O O O Hf Hf O Hf Hf Hf O O O O Hf O O O O O O O Hf O Hf Hf O O Hf O O O O Hf Hf Hf O Hf O O O O Sm Ti O O O Ti O Ti O O O Sm Sm O O Sm Ti O O O", "tags": "1001111011100101110100101010010110101001110001111110100011100001001110101122122121122222211111211212222112122221212111122211111121222121212111221111111111111111111111", "positions_angstrom": [[6.982, 7.3, 13.089], [10.06, 7.42, 6.197], [2.42, 7.739, 7.335], [3.556, 8.078, 9.687], [8.714, 1.695, 11.843], [0.654, 3.485, 9.301], [6.093, 5.752, 9.963], [6.4, 3.985, 6.743], [5.845, 10.461, 10.603], [5.261, 0.254, 14.694], [9.432, 5.913, 16.451], [7.18, 6.887, 5.89], [9.618, 8.591, 7.249], [5.647, 8.305, 16.838], [2.889, 2.609, 8.259], [0.441, 9.423, 9.486], [1.484, 1.514, 11.851], [7.325, 4.725, 9.482], [6.654, 5.325, 5.801], [10.401, 5.352, 12.022], [2.307, 5.9, 5.54], [6.117, 7.909, 5.16], [5.384, 4.496, 10.786], [0.992, 3.598, 6.733], [3.982, 4.241, 9.963], [8.722, 7.001, 5.331], [0.867, 6.759, 9.642], [6.251, 1.048, 8.307], [8.091, 9.01, 7.613], [5.808, 10.404, 13.212], [3.432, 8.661, 8.185], [2.0, 0.742, 10.526], [8.324, 3.089, 12.574], [0.709, 1.144, 8.181], [6.576, 3.479, 10.299], [4.889, 4.062, 7.313], [9.166, 6.145, 11.369], [2.571, 5.163, 8.014], [4.986, 8.916, 5.785], [1.549, 8.389, 11.544], [1.492, 0.09, 9.107], [1.823, 0.805, 13.295], [0.806, 8.001, 5.293], [0.138, 6.085, 6.958], [6.625, 2.439, 6.162], [8.533, 5.438, 15.214], [8.111, 1.343, 10.366], [7.805, 8.281, 14.056], [10.346, 1.712, 11.842], [8.697, 5.327, 10.038], [3.097, 8.031, 11.253], [2.778, 10.134, 8.178], [0.422, 8.075, 10.387], [1.266, 2.675, 8.068], [3.678, 4.028, 8.379], [6.469, 0.862, 6.682], [3.399, 6.546, 11.841], [5.503, 9.553, 11.868], [8.618, 6.151, 17.858], [7.447, 4.266, 7.942], [7.717, 10.283, 6.626], [4.834, 8.659, 7.391], [3.55, 8.438, 5.098], [7.035, 0.399, 9.596], [1.484, 5.181, 6.788], [7.299, 7.582, 7.376], [1.93, 3.058, 12.011], [7.82, 9.557, 9.102], [9.293, 2.656, 15.152], [5.354, 0.035, 5.757], [3.951, 9.176, 12.001], [2.321, 7.546, 5.72], [8.648, 9.323, 17.966], [9.142, 2.613, 18.124], [4.365, 4.546, 23.908], [6.81, 8.04, 23.956], [5.851, 2.719, 19.532], [7.13, 6.288, 22.144], [8.247, 1.04, 22.423], [2.115, 5.027, 14.008], [4.409, 6.285, 21.947], [10.806, 7.584, 19.73], [3.097, 8.058, 20.366], [9.664, 9.788, 21.947], [8.248, 4.539, 22.43], [9.618, 8.041, 23.904], [4.364, 1.041, 23.899], [2.998, 8.037, 22.425], [6.805, 1.036, 23.948], [10.094, 3.128, 19.842], [6.376, 2.546, 16.85], [8.33, 0.431, 12.782], [4.506, 9.508, 19.866], [5.806, 8.078, 19.488], [9.612, 1.042, 23.9], [9.512, 10.089, 15.221], [2.019, 6.484, 19.668], [10.912, 6.288, 23.532], [5.15, 4.421, 12.363], [2.999, 4.54, 22.43], [5.663, 9.786, 23.527], [7.129, 2.79, 22.141], [1.884, 9.789, 22.145], [7.174, 1.757, 18.564], [5.905, 6.432, 13.899], [6.809, 4.535, 23.959], [3.365, 1.432, 16.978], [9.657, 2.794, 21.947], [5.661, 6.287, 23.535], [2.995, 1.04, 22.428], [4.408, 2.796, 21.949], [9.255, 6.23, 19.74], [8.25, 8.038, 22.429], [2.095, 0.676, 18.347], [1.88, 6.288, 22.138], [10.926, 4.972, 19.576], [8.33, 8.021, 20.301], [1.528, 2.841, 15.436], [3.894, 3.025, 19.649], [9.616, 4.546, 23.905], [4.412, 9.786, 21.943], [1.878, 2.789, 22.138], [0.604, 9.884, 18.684], [10.28, 7.302, 16.258], [1.385, 2.376, 19.209], [0.701, 0.956, 16.737], [9.546, 9.554, 19.827], [6.671, 0.19, 15.492], [10.911, 9.788, 23.534], [3.595, 8.304, 16.535], [1.56, 8.036, 23.955], [1.554, 1.04, 23.957], [5.66, 2.789, 23.534], [8.508, 4.422, 20.317], [1.559, 4.536, 23.955], [3.053, 4.693, 20.302], [4.368, 8.039, 23.898], [10.413, 9.235, 16.694], [10.91, 2.789, 23.532], [3.93, 5.67, 13.615], [2.604, 6.809, 17.825], [2.334, 0.825, 15.21], [7.134, 9.787, 22.136], [9.658, 6.29, 21.947], [9.479, 7.724, 11.096], [3.824, 3.784, 17.765], [0.284, 3.696, 13.521], [6.753, 8.728, 18.127], [7.916, 6.103, 12.449], [3.424, 9.559, 18.238], [3.414, 0.99, 20.087], [4.689, 2.845, 16.344], [6.171, 10.475, 18.708], [10.347, 2.69, 16.478], [4.044, 9.799, 15.142], [4.456, 1.673, 14.732], [10.573, 4.694, 16.643], [2.359, 5.04, 16.284], [1.647, 4.929, 10.541], [1.845, 9.394, 16.066], [3.512, 6.811, 15.264], [7.064, 4.283, 14.068], [8.003, 10.062, 14.304], [6.367, 8.19, 11.884], [4.694, 4.257, 15.173], [8.618, 0.972, 20.139]]}, "notes_on_the_results": {"known_limit": "Where our DFT code holds a lanthanide's 4f shell in the core, it uses pslibrary's PAW files with an added f projector. That projector was set by agreement with VASP, so a repeat in VASP isn't wholly independent. "}, "run_times": ["melt and quench of 2 cells with the learned potential PET-MAD, 64 runs (166 atoms): 2,433 to 7,972 s each on 4 vCPUs (AMD EPYC, Intel Xeon).", "r²SCAN relaxation in our DFT code, 128 runs (166 atoms): 126 to 1,040 s each on 16 vCPUs (AMD EPYC, Intel Xeon).", "HSE06 single point in our DFT code, 4 runs (166 atoms): 474 to 921 s each on 16 vCPUs (AMD EPYC)."]}